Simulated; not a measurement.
{"formula": "Y6SiP2Se3", "space_group": "C2/m", "property": "plasma frequency and Fermi velocity", "method": {"name": "r²SCAN", "program": "The DFT code and BoltzTraP2 26.3.1", "known_error": "In our tests on 28 metals, its plasma frequencies missed the measured ones by 13% in the median and were mostly too high, most of all in the magnets Fe and FeSn, at 1.7 and 2.6 times the measured."}, "notes": ["BoltzTraP2 interpolated the bands from 557 irreducible k-points. The sums over the Fermi surface are at 300 K, without spin–orbit coupling. The plasma frequency is Drude's, unscreened. All electrons are taken to have one mean free path λ, which isn't calculated. Correlations that make electrons heavier are left out."], "values": {"plasma_frequency_eV": 4.06, "rms_fermi_velocity_1e5_m_per_s": 7.27, "resistivity_times_mean_free_path_1e-16_ohm_m2": 22.6, "lowest_plasma_frequency_eV": 3.59, "highest_plasma_frequency_eV": 4.31, "resistivity_times_mean_free_path_along_best_axis_1e-16_ohm_m2": 20.0, "resistivity_times_mean_free_path_along_worst_axis_1e-16_ohm_m2": 27.1}, "structure": {"cell": {"a": 17.809, "b": 4.055, "c": 8.187, "beta": 103.97}, "sites": [["Y", "4i", 0.1626, 0, 0.0942], ["Y", "4i", 0.1713, 0, 0.5722], ["Y", "4i", 0.4962, 0, 0.7588], ["Si", "2a", 0, 0, 0], ["P", "4i", 0.3325, 0, 0.6651], ["Se", "2c", 0, 0, 0.5], ["Se", "4i", 0.3324, 0, 0.1678]], "relaxed_in": "r²SCAN", "starting_structure": "a calculated one from the Alexandria database"}, "ground_state": {"method": "r²SCAN", "program": "dft", "energy_above_hull_meV_per_atom": 1, "magnetic_order": "none"}, "notes_on_the_results": {"notes": ["The plasma frequency is 4.31 eV along b, 4.23 at 16° from [101] and 3.59 at 25° from [10−1], with a root mean square of 4.06. On their own k-mesh, these sums have 0.28 states per eV and atom at the Fermi level.", "The resistivity times λ is 20.0 × 10⁻¹⁶ Ω m² along b, 21.8 at 23° from [101] and 27.1 at 18° from [10−1], with a harmonic mean of 22.6."]}, "run_times": {"this_property": ["r²SCAN single point with band energies, 5 runs (12 atoms, 160 k-points): from 11 s (bands at 85 k-points) to 24 s (bands at 320 k-points) on 16 vCPUs (AMD EPYC), summing to 97 s.", "BoltzTraP2, band interpolation and Boltzmann transport, 3 runs (12 atoms, 3 bands): from 5 s (85 irreducible k-points) to 6 s (557 irreducible k-points) on 4 vCPUs (AMD EPYC), summing to 16 s.", "Together these used 27 vCPU-minutes."]}}